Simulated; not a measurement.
{"formula": "CuZn2GaSe4", "space_group": "I-42m", "property": "point defect", "of": {"defect": "F on Se's site"}, "method": {"name": "HSE06 supercell at one k-point, with the atoms held where r²SCAN left them after a search in PBEsol, and corrected for its size", "program": "VASP 6.6.1, with our DFT code for the band gap and the permittivities, and pydefect 0.10.1 for the correction", "known_error": "Twenty donors' levels were 0.13 eV from measured ones on average, but the eight deeper than 0.1 eV were 0.3 off and the worst 1.2."}, "notes": ["Charges from +1 to −1 were calculated, in a supercell of 48 atoms whose images lie 10.5 Å apart. There, at one mean-value k-point, away from Γ, VASP relaxed eleven defect structures with PBEsol, and then, with r²SCAN, the best at each charge that the defect held. A relaxation stops, often at its first step in the second functional, once it is predicted to gain under 4 meV more in the first or 8 meV in the second, and that gain is counted. One that runs out of steps may have up to 50 meV left. The size correction (after Kumagai and Oba) uses a static permittivity of 10.3 to 10.5 by axis.", "Only the nearest neighbours are listed, so longer bonds may be left out.", "The remaining notes are on the crystal's structure and ground state.", "r²SCAN puts Cu's and Ag's filled d levels too high, so such a compound's gap is typically 0.6 to 1.1 eV too narrow, and can close."], "values": {"host_band_gap_eV": 1.8, "stable_charges": [1, -1], "transition_levels": [{"charges": "+1/-1", "above_valence_band_eV": 1.45, "below_conduction_band_eV": 0.35}]}, "structure": {"cell": {"a": 5.641, "c": 11.197}, "sites": [["Cu", "2a", 0, 0, 0], ["Zn", "4d", 0, 0.5, 0.25], ["Ga", "2b", 0, 0, 0.5], ["Se", "8i", 0.2492, 0.2492, 0.1226]], "relaxed_in": "r²SCAN", "starting_structure": "a calculated one from the Materials Project"}, "ground_state": {"method": "r²SCAN", "program": "our DFT code", "energy_above_hull_meV_per_atom": 4, "magnetic_order": "none"}, "notes_on_the_results": {"notes": ["VASP then ran HSE06 on three of the defect's structures and on the perfect cell, with the atoms held. Those are the states that were stable in r²SCAN or might become so, and the hybrid hasn't tested any other charge. The valence-band top is the perfect cell's highest level, moved by r²SCAN's step from its k-point to the true top, and the gap of 1.8 eV is HSE06's by our DFT code.", "As the Fermi level rises through the gap, the defect's charge goes from +1 to −1. (+1/−1) lies 1.45 eV above the valence-band top and 0.35 eV below the conduction-band bottom. It takes more than one electron at once (negative U), and there the charge 0 lies 0.20 eV higher.", "Counting from the valence-band top, the study from r²SCAN's energies, in the same gap, has (+1/−1) at 1.32 eV.", "At a charge of +1, it has 1 Ga at 1.91 Å and 1 Zn at 2.16 Å, where Se had 1 Cu at 2.42 Å, 1 Ga at 2.43 Å and 2 Zn at 2.45 Å (of which 1 Cu is now 3.57 Å away and 1 Zn is now 3.38 Å away), and lies 0.8 Å off the site. At a charge of −1, it has 2 Zn at 1.97 to 2.11 Å and 1 Cu at 2.60 Å, where Se had 1 Cu at 2.42 Å, 1 Ga at 2.43 Å and 2 Zn at 2.45 Å (of which 1 Ga is now 3.00 Å away), and lies 1.0 Å off the site, and one Zn atom has moved 0.8 Å towards the defect's site."]}, "run_times": {"this_property": ["Our DFT code, r²SCAN single point (8 atoms, 75 k-points): 8 s on 4 vCPUs (Intel Xeon 6975P-C).", "Our DFT code, HSE06 single point (8 atoms, 75 k-points): 33 s on 16 vCPUs (AMD EPYC).", "Our DFT code, r²SCAN single point with band energies (8 atoms, 5×5×5 k-mesh, bands at 4 k-points): 11 s on 4 vCPUs (AMD EPYC).", "Our DFT code, r²SCAN DFPT Γ-point phonons, permittivity and Born charges with their ground state (8 atoms, 147 k-points, 8×8×8 k-mesh for the density and further k-points of its own for the field's response): 67 s on 16 vCPUs (AMD EPYC).", "pydefect, finite-size charge corrections, 13 runs: 2 to 3 s each on 4 vCPUs (AMD EPYC), summing to 28 s.", "Its runs, timed or not, include those on the perfect crystal, and the semilocal search for the defect's structures."]}}